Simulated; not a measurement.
{"molecule": "RuF3Cl", "what": "How chlorotrifluororuthenium ionises, takes up an electron and breaks into ions, in the gas", "formula": "ClF3Ru", "about": "Each species is calculated as one molecule in vacuum, in its lowest form found. Molecules are chosen to fill series, and some have never been made.", "series": ["The ions of MF3Cl, in the gas", "The ions of RuF3X, in the gas", "The ions of RuFₙCl, in the gas", "The ions of RuF₄₋ₙClₙ, in the gas", "Ions by the loss of F from MF3Cl, in the gas", "Ions by the loss of F from RuF3X, in the gas", "Ions by the loss of F from RuFₙCl, in the gas", "Ions by the loss of F from RuF₄₋ₙClₙ, in the gas", "Ions by the loss of Cl from MF3Cl, in the gas", "Ions by the loss of X from RuF3X, in the gas", "Ions by the loss of Cl from RuFₙCl, in the gas", "Ions by the loss of Cl from RuF₄₋ₙClₙ, in the gas"], "method": {"program": "PySCF 2.15.1, with density fitting. Our own code converges most of its orbitals, by direct minimisation, moves the atoms, and does some of its sums in a faster order.", "structures": "Relaxed in ωB97X-D3(BJ) and def2-TZVP (def2-SVP on C and H past 12 atoms), with core potentials beyond Kr, and with diffuse s and p functions for an anion. Differences of its forces gave the harmonic vibrations. Hirshfeld's charges and spins rest on spherical, spin-restricted Hartree–Fock atoms in their ground configurations, with fractional fillings.", "search": "A neutral's shapes, conformers and spins were searched with the learned potential OrbMol-v2, and then with DFT. Each ion was relaxed in its likely spins, first in def2-SVP, from the neutral's structure, from forms that the potential proposed and, with up to 8 atoms, from stretched and bent ones. It's the lowest form that any start reached, even if its bonds changed. Other isomers weren't searched for, and may lie lower.", "energies": "Differences of single points on those structures, with all electrons and scalar relativity (X2C), in x2c-TZVPPall with diffuse s, p and d functions (on H, x2c-TZVPall with a diffuse s). Each electronic state is the lowest found in ωB97X-D3(BJ), and the other methods start from it. Open shells are unrestricted, and so is a singlet where that was found to lower it. The main method is ωB97M-V, whose VV10 term is added after convergence, and B2GP-PLYP is a double hybrid. Each species has the spin that is lowest in ωB97M-V, unless all three other functionals put another lower. PBE0, and r²SCAN more so, tend to spread a hole or an extra electron too widely, which makes such ions too stable. An anion counts only if it holds its electron, in ωB97M-V and at its own structure, since the energy of one that doesn't depends on the basis.", "CCSD(T)": "On BHandHLYP's determinant of the same state, in x2c-QZVPPall with diffuse s to f functions (on H, x2c-TZVPPall with diffuse s and p). The empty orbitals are cut to the natural ones with fillings over about 10⁻⁴, and MP2 adds the rest. The valence is correlated, with the outer core of groups 1 to 12 and the filled d shell of groups 13 and 14. It isn't extrapolated to a complete basis.", "shared_terms": "Every method's value includes the same spin–orbit shift, from two-component X2C with Boettger's screening, in a split-valence basis, with 30% exact and 70% non-collinear Slater exchange, whose spin part is scaled where a transition metal's spin would otherwise change. In tests that scaling itself lowered a state by up to 0.14 eV (2% of an ionisation energy), and which states had it isn't recorded. The shift can also miss much of a degenerate level's lowering, which matters most in small radicals of heavy metals. Adiabatic values and thresholds are for 0 K, with the same unscaled zero-point energies. Vertical ones have none. An affinity is positive where the anion lies below the neutral.", "neutrals_whose_search_was_refined_in_PBE0-D3(BJ)_in_dft": ["RuF3"]}, "checks_against_measurements": ["On 24 measured vertical ionisation energies of transition metals' compounds (d⁰ and d¹⁰ halides and oxides, metallocenes and two carbonyls), ωB97M-V is off by a mean of 0.22 eV (2.3%), which passes the limit of 5% that was set beforehand, as do its trends. It had no case like this one, so this counts as unchecked.", "On 23 measured adiabatic ionisation energies of transition metals' compounds (small oxides, carbonyls, Cp compounds and three monofluorides), ωB97M-V is off by a mean of 0.22 eV (2.9%), which passes the limit of 5% that was set beforehand, as do its trends. It had no case like this one, so this counts as unchecked.", "On 36 measured adiabatic electron affinities of transition metals' compounds (mostly oxides and carbonyls, with only two halides), ωB97M-V is off by a mean of 0.20 eV (9.8%), which passes the limit of 12% that was set beforehand, as do its trends. It had no case like this one, so this counts as unchecked.", "On 14 measured vertical detachment energies (two thirds of them of metal halides' closed-shell anions), ωB97M-V is off by a mean of 0.13 eV (2.7%), but that is too few to judge. It gave no value for 1 more. Its mean signed error is -2.0%, and its largest is 0.22 eV. Its differences between related molecules are 17% off, and 5 of the 5 that are clearly not zero have the right sign. The other methods' mean errors are PBE0-D3(BJ) 11.1% on 14, r²SCAN-D4 15.0% on 14, B2GP-PLYP-D3(BJ) 5.4% on 14, CCSD(T) 1.2% on 14.", "On 16 measured thresholds of dissociative ionisation (of halomethanes, three hydrides and three carbonyls), ωB97M-V is off by a mean of 0.25 eV (2.1%), which passes the limit of 3% that was set beforehand, as do its trends. It had no case like this one, so this counts as unchecked.", "Vertical affinities and the other thresholds have no check of their own."], "check_of_the_search": "120 of these molecules, of up to 25 atoms, were drawn at random and calculated again from other starts, with twice the search. Of 63 main-group ones, 59 kept their ionisation energies and adiabatic affinity within 0.05 eV (about 0.5% of an ionisation energy), and in 1 a value changed by over 0.2 eV or only one search found the ion. Of 57 with a transition metal, 54 kept their ionisation energies and adiabatic affinity within 0.05 eV (about 0.5% of an ionisation energy), and in none a value changed by over 0.2 eV or only one search found the ion.", "check_in_a_second_code": "Psi4 1.11 repeated ωB97M-V's single points for 56 small molecules drawn at random, from its own first guess and with no search for the electronic state. Of 99 adiabatic ionisation energies and affinities, 88 agree within 0.02 eV (about 0.2% of an ionisation energy, or 1% of an affinity), and 9 differ by over 0.1 eV. In 8 of those Psi4's total energies are the higher, as they would be if it stopped in a higher state. The median difference is 0.3 meV. ", "doubts": ["Some of these results are doubtful; see the notes after them."], "ionisation": {"vertical_ionisation_energy": {"eV": {"ωB97M-V": 11.97, "PBE0-D3(BJ)": 11.79, "r²SCAN-D4": 11.32, "B2GP-PLYP-D3(BJ)": 12.08, "CCSD(T)": 12.02}, "agreement": "They agree on its sign, and span 0.76 eV (6% of ωB97M-V's).", "of_which_eV": {"spin–orbit": -0.04}}, "adiabatic_ionisation_energy": {"eV": {"ωB97M-V": 10.82, "PBE0-D3(BJ)": 10.83, "r²SCAN-D4": 10.64, "B2GP-PLYP-D3(BJ)": 10.65, "CCSD(T)": 10.91}, "agreement": "They agree on its sign, and span 0.27 eV (2% of ωB97M-V's).", "of_which_eV": {"zero-point": 0.01, "spin–orbit": -0.03}}, "the_ion's_relaxation_from_the_neutral's_structure_in_ωB97M-V_eV": -1.17, "the_orbital_that_is_emptied_in_ωB97M-V": {"percent_on": {"Cl 3p": 72, "Ru 4d": 20, "F 2p": 7}, "rms_radius_Å": 1.6, "without_that_electron_it_is_a": "quartet"}}, "attachment": {"vertical_electron_affinity": {"eV": {"ωB97M-V": 4.19, "PBE0-D3(BJ)": 3.9, "r²SCAN-D4": 3.62, "B2GP-PLYP-D3(BJ)": 4.01, "CCSD(T)": 4.1}, "agreement": "They agree on its sign, and span 0.57 eV (14% of ωB97M-V's).", "of_which_eV": {"spin–orbit": 0.0}}, "adiabatic_electron_affinity": {"eV": {"ωB97M-V": 4.67, "PBE0-D3(BJ)": 4.34, "r²SCAN-D4": 4.11, "B2GP-PLYP-D3(BJ)": 4.48, "CCSD(T)": 4.58}, "agreement": "They agree on its sign, and span 0.56 eV (12% of ωB97M-V's).", "of_which_eV": {"zero-point": 0.02, "spin–orbit": 0.01}}, "anion's_vertical_detachment_energy": {"eV": {"ωB97M-V": 4.85, "PBE0-D3(BJ)": 4.48, "r²SCAN-D4": 4.18, "B2GP-PLYP-D3(BJ)": 4.61, "CCSD(T)": 4.7}, "agreement": "They agree on its sign, and span 0.67 eV (14% of ωB97M-V's).", "of_which_eV": {"spin–orbit": 0.0}}, "the_ion's_relaxation_from_the_neutral's_structure_in_ωB97M-V_eV": -0.45, "the_extra_electron's_orbital_in_the_relaxed_anion_in_ωB97M-V": {"percent_on": {"Ru 4d": 79, "Ru 5s": 12, "F 2p": 6}, "rms_radius_Å": 1.2, "without_that_electron_it_is_a": "quintet"}}, "breaking": {"a_threshold_is": "The least energy that an electron has to bring, for two parts at rest in their lowest forms. An ion can appear later than that, since no barrier or rate of breaking is calculated, and attachment happens only at the molecule's resonances, which aren't calculated either. A negative threshold means that the step gives out energy. To break a bond into neutrals or an ion pair, an electron usually has to excite the molecule first, which can take several eV more than the energy given. Only the breaks that are listed were calculated, and another, such as one within a ligand or the loss of H2 or HX, may need less.", "breaks": [{"parts": [{"species": "RuF2Cl", "name": "chlorodifluororuthenium", "spins": {"RuF2Cl": "quartet", "RuF2Cl⁺": "quintet", "RuF2Cl⁻": "quintet"}, "in_ωB97M-V_eV": {"adiabatic ionisation energy": 10.46, "adiabatic electron affinity": 3.19}}, {"species": "F", "name": "fluorine atom", "spins": {"F": "doublet", "F⁺": "triplet", "F⁻": "singlet"}, "in_ωB97M-V_eV": {"adiabatic ionisation energy": 17.43, "adiabatic electron affinity": 3.34}}], "thresholds": [{"bond dissociation energy at 0 K": "RuF3Cl → RuF2Cl + F", "eV": {"ωB97M-V": 2.97, "PBE0-D3(BJ)": 3.13, "r²SCAN-D4": 3.65, "B2GP-PLYP-D3(BJ)": 3.13, "CCSD(T)": 3.17}, "agreement": "They agree on its sign, and span 0.68 eV (23% of ωB97M-V's).", "of_which_eV": {"zero-point": -0.07, "spin–orbit": -0.04}}, {"dissociative ionisation": "e⁻ + RuF3Cl → RuF2Cl⁺ + F + 2 e⁻", "eV": {"ωB97M-V": 13.43, "PBE0-D3(BJ)": 13.33, "r²SCAN-D4": 13.53, "B2GP-PLYP-D3(BJ)": 13.29, "CCSD(T)": 13.44}, "agreement": "They agree on its sign, and span 0.24 eV (2% of ωB97M-V's).", "of_which_eV": {"zero-point": -0.06, "spin–orbit": -0.01}, "dissociation_energy_of_RuF3Cl⁺_into_these_in_ωB97M-V_eV": 2.6}, {"dissociative ionisation": "e⁻ + RuF3Cl → RuF2Cl + F⁺ + 2 e⁻", "eV": {"ωB97M-V": 20.4, "PBE0-D3(BJ)": 20.56, "r²SCAN-D4": 21.17, "B2GP-PLYP-D3(BJ)": 20.5, "CCSD(T)": 20.49}, "agreement": "They agree on its sign, and span 0.77 eV (4% of ωB97M-V's).", "of_which_eV": {"zero-point": -0.07, "spin–orbit": -0.03}, "dissociation_energy_of_RuF3Cl⁺_into_these_in_ωB97M-V_eV": 9.58}, {"dissociative attachment": "e⁻ + RuF3Cl → RuF2Cl⁻ + F", "eV": {"ωB97M-V": -0.22, "PBE0-D3(BJ)": 0.18, "r²SCAN-D4": 0.82, "B2GP-PLYP-D3(BJ)": -0.01, "CCSD(T)": -0.09}, "agreement": "They disagree on its sign, and span 1.04 eV (473% of ωB97M-V's).", "of_which_eV": {"zero-point": -0.12, "spin–orbit": -0.02}, "dissociation_energy_of_RuF3Cl⁻_into_these_in_ωB97M-V_eV": 4.46}, {"dissociative attachment": "e⁻ + RuF3Cl → RuF2Cl + F⁻", "eV": {"ωB97M-V": -0.36, "PBE0-D3(BJ)": -0.09, "r²SCAN-D4": 0.36, "B2GP-PLYP-D3(BJ)": -0.22, "CCSD(T)": -0.18}, "agreement": "They disagree on its sign, and span 0.72 eV (200% of ωB97M-V's).", "of_which_eV": {"zero-point": -0.07, "spin–orbit": -0.03}, "dissociation_energy_of_RuF3Cl⁻_into_these_in_ωB97M-V_eV": 4.31}, {"ion pair": "e⁻ + RuF3Cl → RuF2Cl⁺ + F⁻ + e⁻", "eV": {"ωB97M-V": 10.09, "PBE0-D3(BJ)": 10.11, "r²SCAN-D4": 10.25, "B2GP-PLYP-D3(BJ)": 9.94, "CCSD(T)": 10.09}, "agreement": "They agree on its sign, and span 0.31 eV (3% of ωB97M-V's).", "of_which_eV": {"zero-point": -0.06, "spin–orbit": -0.01}}]}, {"parts": [{"species": "RuF3", "name": "ruthenium trifluoride", "spins": {"RuF3": "quartet", "RuF3⁺": "triplet", "RuF3⁻": "quintet"}, "in_ωB97M-V_eV": {"adiabatic ionisation energy": 10.71, "adiabatic electron affinity": 2.99}}, {"species": "Cl", "name": "chlorine atom", "spins": {"Cl": "doublet", "Cl⁺": "triplet", "Cl⁻": "singlet"}, "in_ωB97M-V_eV": {"adiabatic ionisation energy": 12.99, "adiabatic electron affinity": 3.59}}], "thresholds": [{"bond dissociation energy at 0 K": "RuF3Cl → RuF3 + Cl", "eV": {"ωB97M-V": 2.2, "PBE0-D3(BJ)": 2.49, "r²SCAN-D4": 2.92, "B2GP-PLYP-D3(BJ)": 2.41, "CCSD(T)": 2.4}, "agreement": "They agree on its sign, and span 0.72 eV (33% of ωB97M-V's).", "of_which_eV": {"zero-point": -0.06, "spin–orbit": -0.07}}, {"dissociative ionisation": "e⁻ + RuF3Cl → RuF3⁺ + Cl + 2 e⁻", "eV": {"ωB97M-V": 12.92, "PBE0-D3(BJ)": 13.09, "r²SCAN-D4": 13.26, "B2GP-PLYP-D3(BJ)": 12.99, "CCSD(T)": 13.1}, "agreement": "They agree on its sign, and span 0.34 eV (3% of ωB97M-V's).", "of_which_eV": {"zero-point": -0.04, "spin–orbit": -0.14}, "dissociation_energy_of_RuF3Cl⁺_into_these_in_ωB97M-V_eV": 2.09}, {"dissociative ionisation": "e⁻ + RuF3Cl → RuF3 + Cl⁺ + 2 e⁻", "eV": {"ωB97M-V": 15.19, "PBE0-D3(BJ)": 15.46, "r²SCAN-D4": 15.95, "B2GP-PLYP-D3(BJ)": 15.29, "CCSD(T)": 15.31}, "agreement": "They agree on its sign, and span 0.76 eV (5% of ωB97M-V's).", "of_which_eV": {"zero-point": -0.06, "spin–orbit": -0.05}, "dissociation_energy_of_RuF3Cl⁺_into_these_in_ωB97M-V_eV": 4.37}, {"dissociative attachment": "e⁻ + RuF3Cl → RuF3⁻ + Cl", "eV": {"ωB97M-V": -0.78, "PBE0-D3(BJ)": -0.3, "r²SCAN-D4": 0.26, "B2GP-PLYP-D3(BJ)": -0.61, "CCSD(T)": -0.71}, "agreement": "They disagree on its sign, and span 1.04 eV (133% of ωB97M-V's).", "of_which_eV": {"zero-point": -0.11, "spin–orbit": -0.05}, "dissociation_energy_of_RuF3Cl⁻_into_these_in_ωB97M-V_eV": 3.89}, {"dissociative attachment": "e⁻ + RuF3Cl → RuF3 + Cl⁻", "eV": {"ωB97M-V": -1.38, "PBE0-D3(BJ)": -1.03, "r²SCAN-D4": -0.65, "B2GP-PLYP-D3(BJ)": -1.1, "CCSD(T)": -1.12}, "agreement": "They agree on its sign, and span 0.73 eV (53% of ωB97M-V's).", "of_which_eV": {"zero-point": -0.06, "spin–orbit": -0.03}, "dissociation_energy_of_RuF3Cl⁻_into_these_in_ωB97M-V_eV": 3.29}, {"ion pair": "e⁻ + RuF3Cl → RuF3⁺ + Cl⁻ + e⁻", "eV": {"ωB97M-V": 9.33, "PBE0-D3(BJ)": 9.57, "r²SCAN-D4": 9.69, "B2GP-PLYP-D3(BJ)": 9.49, "CCSD(T)": 9.57}, "agreement": "They agree on its sign, and span 0.36 eV (4% of ωB97M-V's).", "of_which_eV": {"zero-point": -0.04, "spin–orbit": -0.1}}]}], "notes": ["In ωB97M-V the lowest dissociative ionisation here is e⁻ + RuF3Cl → RuF3⁺ + Cl + 2 e⁻, at 12.92 eV. It's the lowest in the other methods too.", "In ωB97M-V the lowest dissociative attachment here is e⁻ + RuF3Cl → RuF3 + Cl⁻, at -1.38 eV. It's the lowest in the other methods too."]}, "structures": [{"species": "RuF3Cl", "spin": "quintet", "⟨S²⟩_in_ωB97M-V": 6.01, "spins_relaxed": ["singlet", "triplet", "quintet"], "electronic_energies_of_other_low_spins_over_this_one_eV": {"singlet": {"ωB97M-V": 0.11, "PBE0-D3(BJ)": 0.43, "r²SCAN-D4": 0.63, "B2GP-PLYP-D3(BJ)": 0.33}, "triplet": {"ωB97M-V": 0.2, "PBE0-D3(BJ)": 0.36, "r²SCAN-D4": 0.45, "B2GP-PLYP-D3(BJ)": 0.32}}, "starts_relaxed": {"by the learned potential": 54, "by DFT": 15}, "in_ωB97X-D3(BJ)": {"parts": [{"part": "Ru", "count": 1, "Hirshfeld_charge_e": 0.89, "Hirshfeld_spin": 3.01}, {"part": "F", "count": 3, "distances_Å": {"Ru–F": 1.838}, "Hirshfeld_charge_e": -0.25, "Hirshfeld_spin": 0.22}, {"part": "Cl", "count": 1, "distances_Å": {"Ru–Cl": 2.204}, "Hirshfeld_charge_e": -0.14, "Hirshfeld_spin": 0.3}], "angles_degrees": {"Cl–Ru–F": [94, 151], "F–Ru–F": [92, 158]}, "zero_point_energy_eV": 0.213, "harmonic_wavenumbers_cm⁻¹": "94 175 189 245 258 425 647 687 710", "atoms_Å": "Ru 0.000 0.000 0.000; F -0.385 -1.026 1.476; F -1.721 -0.184 -0.644; F 0.264 1.524 -0.992; Cl 2.136 -0.542 -0.007"}}, {"species": "RuF3Cl⁺", "spin": "doublet", "⟨S²⟩_in_ωB97M-V": 0.76, "spins_relaxed": ["doublet", "quartet", "sextet"], "electronic_energies_of_other_low_spins_over_this_one_eV": {"quartet": {"ωB97M-V": 0.24, "PBE0-D3(BJ)": 0.08, "r²SCAN-D4": -0.03, "B2GP-PLYP-D3(BJ)": 0.17}}, "starts_relaxed": {"by the learned potential": 30, "by DFT": 25}, "in_ωB97X-D3(BJ)": {"parts": [{"part": "Ru", "count": 1, "Hirshfeld_charge_e": 1.07, "Hirshfeld_spin": 0.62}, {"part": "F", "count": 2, "distances_Å": {"Ru–F": 1.752}, "Hirshfeld_charge_e": -0.07, "Hirshfeld_spin": 0.07}, {"part": "F", "count": 1, "distances_Å": {"Ru–F": 1.769}, "Hirshfeld_charge_e": -0.09, "Hirshfeld_spin": 0.04}, {"part": "Cl", "count": 1, "distances_Å": {"Ru–Cl": 2.114}, "Hirshfeld_charge_e": 0.17, "Hirshfeld_spin": 0.2}], "angles_degrees": {"Cl–Ru–F": [100, 103], "F–Ru–F": [110, 111, 126]}, "zero_point_energy_eV": 0.223, "harmonic_wavenumbers_cm⁻¹": "95 131 138 160 203 498 773 789 815", "atoms_Å": "Ru 0.000 0.000 0.000; F -0.283 -0.589 1.625; F -1.104 -0.772 -1.147; F 0.284 1.667 -0.460; Cl 1.811 -0.951 -0.533"}}, {"species": "RuF3Cl⁻", "spin": "quartet", "⟨S²⟩_in_ωB97M-V": 3.76, "spins_relaxed": ["doublet", "quartet", "sextet"], "starts_relaxed": {"by the learned potential": 66, "by DFT": 28}, "in_ωB97X-D3(BJ)": {"parts": [{"part": "Ru", "count": 1, "Hirshfeld_charge_e": 0.48, "Hirshfeld_spin": 2.48}, {"part": "F", "count": 2, "distances_Å": {"Ru–F": 1.884}, "Hirshfeld_charge_e": -0.36, "Hirshfeld_spin": 0.14}, {"part": "F", "count": 1, "distances_Å": {"Ru–F": 1.902}, "Hirshfeld_charge_e": -0.37, "Hirshfeld_spin": 0.13}, {"part": "Cl", "count": 1, "distances_Å": {"Ru–Cl": 2.291}, "Hirshfeld_charge_e": -0.39, "Hirshfeld_spin": 0.12}], "angles_degrees": {"Cl–Ru–F": [91, 180], "F–Ru–F": [89, 178]}, "zero_point_energy_eV": 0.188, "harmonic_wavenumbers_cm⁻¹": "73 176 187 239 246 344 545 604 621", "atoms_Å": "Ru 0.000 0.000 0.000; F -0.455 -1.144 1.426; F -1.825 0.003 -0.536; F 0.399 1.142 -1.445; Cl 2.198 -0.008 0.644"}}], "notes_on_the_results": {"doubts": ["CCSD(T) is unsure, since its triples move it by 0.64 eV for e⁻ + RuF3Cl → RuF2Cl⁻ + F (and over 0.6 eV for 1 more threshold).", "The singlet of RuF3Cl lies too close to its quintet to be sure of its spin.", "The methods disagree on the spin of RuF3Cl⁺: the quartet is lower in r²SCAN-D4, by up to 0.03 eV. The relaxed RuF3Cl⁺ is taken as the doublet in every method.", "The triplet of RuF2Cl⁺ lies too close to its quintet to be sure of its spin.", "The methods disagree on the spin of RuF3⁺: the quintet is lower in PBE0-D3(BJ) and r²SCAN-D4, by up to 0.10 eV. The relaxed RuF3⁺ is taken as the triplet in every method.", "In ωB97M-V, RuF3Cl⁺ at the neutral's structure is a mixture of spins (⟨S²⟩ is 4.21, against 3.75 for a pure quartet), and no energy is corrected for that.", "In r²SCAN-D4 and CCSD(T), RuF3Cl⁺ at the neutral's structure slid away from the electronic state that it started in."]}, "run_times": ["search over shapes, conformers and spins, with the learned potential OrbMol-v2, 2 runs (4 to 5 atoms): 23 to 28 s each on 4 vCPUs (AMD EPYC).", "ωB97X-D3(BJ) relaxations of a neutral species, with its vibrations, and its single points in four functionals and with spin–orbit coupling, and its ions at that structure, its Hartree–Fock orbitals and its dipole in small fields, in PySCF, 5 runs (1 to 5 atoms): 14 to 1,518 s each on 4 vCPUs (AMD EPYC).", "CCSD(T) in a quadruple-zeta basis, in PySCF, 18 runs (4 to 5 atoms): 284 to 1,447 s each on 16 vCPUs (AMD EPYC, Intel Xeon).", "search over the ions' shapes, conformers and spins, with the learned potential OrbMol-v2, 3 runs (4 to 5 atoms): 32 to 44 s each on 4 vCPUs (AMD EPYC).", "ωB97X-D3(BJ) relaxations of a cation, with its vibrations, and its single points in four functionals and with spin–orbit coupling, in PySCF, 5 runs (1 to 5 atoms): 10 to 1,962 s each on 4 vCPUs (AMD EPYC).", "ωB97X-D3(BJ) relaxations of an anion, with its vibrations, and its single points in four functionals and with spin–orbit coupling, in PySCF, 5 runs (1 to 5 atoms): 13 to 1,999 s each on 4 vCPUs (AMD EPYC).", "CCSD(T) in a quadruple-zeta basis, in PySCF, 6 runs (1 atoms): 6 to 10 s each on 4 vCPUs (AMD EPYC)."]}